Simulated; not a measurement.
{"formula": "Mg3Au2Ga3", "space_group": "Cmcm", "property": "plasma frequency and Fermi velocity", "method": {"name": "r²SCAN", "program": "The DFT code and BoltzTraP2 26.3.1", "known_error": "In our tests on 28 metals, its plasma frequencies missed the measured ones by 13% in the median and were mostly too high, most of all in the magnets Fe and FeSn, at 1.7 and 2.6 times the measured."}, "notes": ["BoltzTraP2 interpolated the bands from 6165 irreducible k-points. The sums over the Fermi surface are at 300 K, without spin–orbit coupling. The plasma frequency is Drude's, unscreened. All electrons are taken to have one mean free path λ, which isn't calculated. Correlations that make electrons heavier are left out."], "structure": {"cell": {"a": 4.231, "b": 9.784, "c": 14.47}, "sites": [["Mg", "4c", 0, 0.1573, 0.25], ["Mg", "8f", 0, 0.4271, 0.1193], ["Au", "8f", 0, 0.2863, 0.612], ["Ga", "4c", 0, 0.8779, 0.25], ["Ga", "8f", 0, 0.1195, 0.035]], "relaxed_in": "r²SCAN", "starting_structure": "a calculated one from the Alexandria database"}, "values": {"plasma_frequency_eV": 5.34, "rms_fermi_velocity_1e5_m_per_s": 7.92, "resistivity_times_mean_free_path_1e-16_ohm_m2": 15.0, "lowest_plasma_frequency_eV": 4.11, "highest_plasma_frequency_eV": 6.16, "resistivity_times_mean_free_path_along_best_axis_1e-16_ohm_m2": 12.1, "resistivity_times_mean_free_path_along_worst_axis_1e-16_ohm_m2": 22.3}, "ground_state": {"method": "r²SCAN", "program": "dft", "energy_above_hull_meV_per_atom": 24, "magnetic_order": "none"}, "notes_on_the_results": {"notes": ["The plasma frequency is 6.16 eV along a, 5.54 along c and 4.11 along b, with a root mean square of 5.34. On their own k-mesh, these sums have 0.33 states per eV and atom at the Fermi level.", "The resistivity times λ is 12.1 × 10⁻¹⁶ Ω m² along a, 13.9 along c and 22.3 along b, with a harmonic mean of 15.0."]}, "run_times": {"this_property": ["r²SCAN single point with band energies, 18 runs (16 atoms, 160 k-points): from 13 s (bands at 60 k-points) to 1.7 min (bands at 1,027 k-points) on 16 vCPUs, summing to 13 min.", "BoltzTraP2, band interpolation and Boltzmann transport, 5 runs (16 atoms, 9 bands): from 8 s (60 irreducible k-points) to 34 s (2,320 irreducible k-points) on 4 vCPUs (Intel Xeon), summing to 74 s.", "BoltzTraP2, band interpolation and Boltzmann transport (16 atoms, 9 bands, 6,165 irreducible k-points): 2.0 min on 32 vCPUs (AMD EPYC).", "Together these used 4.6 vCPU-hours."]}}